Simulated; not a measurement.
{"formula": "La2Ir4ZnP3", "space_group": "P-4m2", "property": "optical response and colour of a metal", "method": {"name": "r²SCAN", "program": "dft", "known_error": "In our tests on 21 metals, its reflectance near 633 nm missed the measured one by 4 percentage points in the median, but by 19 to 28 in copper, TiN and AuAl₂, and in an earlier test by 38 in VN."}, "notes": ["The spectrum is that of independent particles, without local fields or spin–orbit coupling. The free electrons' damping isn't calculated, but taken as 0.1 eV. The transitions between bands are smeared by 0.1 eV, and their lifetimes, which would smooth peaks and dips, are left out.", "A reflectance is a flat surface's at normal incidence, and the colour is that of its mirror reflection in daylight. They and ε are means over polarisations. The film is free-standing and has that mean ε, and the sunlight is AM1.5G. The sphere is far smaller than the wavelength, and a value for a range is a mean over photon energy.", "r²SCAN misplaces the f levels of La, so the transitions from or to them are unreliable.", "The lowest plasmon is taken as the first energy at which ε₁ rises through zero with an ε₂ under 2, or under 5 if that zero is sharp. The strongest peak of energy loss can lie far higher. Over 8 eV ε₁ often grazes zero, so the plasmon can be many eV wide, and another zero could have counted. Its energy hasn't been tested against measurement."], "structure": {"cell": {"a": 4.143, "c": 10.003}, "sites": [["La", "2g", 0, 0.5, 0.2548], ["Ir", "1a", 0, 0, 0], ["Ir", "1b", 0.5, 0.5, 0], ["Ir", "2g", 0, 0.5, 0.6333], ["Zn", "1c", 0.5, 0.5, 0.5], ["P", "1d", 0, 0, 0.5], ["P", "2g", 0, 0.5, 0.8657]], "relaxed_in": "r²SCAN", "starting_structure": "a calculated one from the Alexandria database"}, "values": {"unscreened_plasma_energy_of_free_electrons_eV": 3.14, "least_unscreened_plasma_energy_over_polarisations_eV": 1.97, "polarisation_of_plasmon_and_onset": "across c", "lowest_plasmon_eV": 16.53, "interband_onset_eV": null, "reflectance_percent": {"450 nm": 45, "550 nm": 46, "633 nm": 48, "650 nm": 48}, "permittivity_at_633_nm": {"ε1": 7.7, "ε2": 19}, "interband_ε2": {"0.5 eV": 33, "0.75 eV": 16, "1 eV": 23, "1.25 eV": 21, "1.5 eV": 20, "2 eV": 18, "3 eV": 15, "5 eV": 9.2}, "colour_CIELAB": {"L*": 74, "a*": 0, "b*": 1, "C*": 1}, "sunlight_absorbed_by_an_opaque_piece_percent": 51, "daylight_through_a_10_nm_film_percent": 26, "width_of_hyperbolic_range_eV": 0.0, "absorption_of_a_small_sphere_in_water_um2_per_um3": {"400 to 700 nm": 12, "700 to 1350 nm": 5.1}, "mean_interband_ε2_from_800_to_2500_nm": 21}, "ground_state": {"method": "r²SCAN", "program": "dft", "energy_above_hull_meV_per_atom": 56, "magnetic_order": "none"}, "notes_on_the_results": {"notes": ["The free electrons' plasma energy is 3.14 eV (3.6 across c and 2.0 along c). The plasmon is given for light polarised across c, where the crystal conducts best. That polarisation's ε₁ first rises through zero at 0.78 eV, but with an ε₂ of 16 that is too damped to count as a plasmon. The lowest zero that is sharp, or has little loss, is the plasmon at 16.53 eV.", "Up to 8 eV, the mean ε₂ of the transitions between bands has a local peak of 23 at 1.1 eV. For light polarised across c, the ε₂ of the transitions between bands is already over 1 at 0.3 eV, the lowest energy that is looked at, so no onset is given. A clear window, in which it stays under 1 just above the plasmon, is looked for only where the plasmon lies under 5 eV.", "At 633 nm, depending on the polarisation, it reflects 47% across c and 50% along c, a contrast of 3 points.", "The absorption of a small sphere of it in water has no strong, clear peak between 0.5 and 5 eV, but rises to 44 μm² per μm³ by 5 eV. The sphere's plasmon needs ε₁ near −3.5 and a small ε₂.", "From 5.76 eV to 6.11 eV, ε₁ is negative for one polarisation and positive for another, and that is the widest of several such stretches. But to count as hyperbolic it has to be larger in size than ε₂ in both, and no such range is 0.05 eV wide. Within that stretch it comes nearest at 5.88 eV, where ε is 1.7 + 8.0i across c and −0.21 + 8.8i along c."]}, "run_times": {"this_property": ["r²SCAN single point with independent-particle optics (10 atoms, 384 k-points, 192-point k-mesh for the optics, 157 bands, k·p interpolation between the k-points): 1.8 min on 4 vCPUs (AMD EPYC)."]}}